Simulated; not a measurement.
{"formula": "ScHfFeCu", "space_group": "P4mm", "property": "relaxed structure and formation energy", "method": {"name": "r²SCAN", "program": "dft", "known_error": "On magnetic metals in our tests, it missed measured formation enthalpies by 0.08 eV per atom and volumes by 2% on average. Its competing phases and elements may have used any of our builds. Put on one zero, their energies agreed within 0.13 meV per atom in nine of ten, but about one magnetic run in fifty ended in another state."}, "notes": ["A learned potential took the relaxation's first steps, and DFT finished it. No distortion of lower symmetry was looked for, except any that an order of spins or orbitals brings, so the crystal may be unstable against one.", "The values with spin–orbit coupling rest on a further run, with no atom moved and the spins started along c. All the others leave it out.", "The hull is built from a list of measured and predicted phases of these elements, in the same method. Most of those were relaxed by a learned potential and then loosely by DFT, which in a few left the potential's cell as it was.", "In our tests the cohesive energies of 22 transition metals missed by 0.4 eV per atom on average, and a compound carries its elements' errors in proportion.", "The states at the Fermi level are averaged over about 0.1 eV.", "Our list of phases has no other structure of this formula, so none was compared.", "r²SCAN puts the magnetic metals Cr, Fe and Co too low in energy beside many of their compounds, so one that has been made can seem unstable, most of all where that element is among its competing phases. In our tests, the formation energies of CoSb, Co₂P, Zr₂Co, HfCo₂, FeGe, FeSi and Cr₃Si lay about 0.1 to 0.2 eV per atom above measured ones, but those of Pt's alloys with Cr or Fe (CrPt₃, FePt, FePt₃ and Fe₃Pt) lay about as far below.", "r²SCAN can give a metal moments that are too large, or that the real one lacks, and can choose the wrong order."], "structure": {"cell": {"a": 3.201, "c": 6.388}, "sites": [["Sc", "1a", 0, 0, 0], ["Hf", "1a", 0, 0, 0.4751], ["Fe", "1b", 0.5, 0.5, 0.2556], ["Cu", "1b", 0.5, 0.5, 0.7323]], "relaxed_in": "r²SCAN", "before_relaxation": {"source": "a calculated one from the Alexandria database", "space_group": "P4mm", "cell": {"a": 3.167, "c": 6.499}, "sites": [["Sc", "1a", 0, 0, 0], ["Hf", "1a", 0, 0, 0.4752], ["Fe", "1b", 0.5, 0.5, 0.2534], ["Cu", "1b", 0.5, 0.5, 0.7344]]}}, "values": {"formation_energy_eV_per_atom": -0.128, "energy_above_hull_meV_per_atom": 103, "cohesive_energy_eV_per_atom": 4.87, "band_gap_eV": 0.0, "states_at_fermi_level_per_eV_per_atom": 0.7, "unenhanced_sommerfeld_coefficient_mJ_per_K2_per_mol_of_atoms": 1.66, "density_g_per_cm3": 8.7, "volume_Å3_per_atom": 16.36, "magnetic_order": "ferromagnetic", "kind_of_order_is_decided_in_this_method": true, "net_moment_μB_per_formula_unit": 0.65, "formation_energy_with_spin_orbit_eV_per_atom": -0.133, "band_gap_with_spin_orbit_eV": 0.0, "states_at_fermi_level_with_spin_orbit_per_eV_per_atom": 0.7, "dimensions_of_bonding": 3, "is_polar": true, "nearest_neighbours_Å": {"Hf–Fe": 2.66, "Sc–Fe": 2.79, "Hf–Cu": 2.8}, "neighbours": {"Sc": "4 Fe at 2.79 Å, 4 Cu at 2.84 Å, 2 Hf at 3.04 and 3.35 Å and 4 Sc at 3.20 Å", "Hf": "4 Fe at 2.66 Å, 4 Cu at 2.80 Å, 2 Sc at 3.04 and 3.35 Å and 4 Hf at 3.20 Å", "Fe": "4 Hf at 2.66 Å, 4 Sc at 2.79 Å and 1 Cu at 3.05 Å", "Cu": "4 Hf at 2.80 Å, 4 Sc at 2.84 Å, 1 Fe at 3.05 Å and 4 Cu at 3.20 Å"}, "shortest_distances_of_other_pairs_Å": {"Fe–Fe": 3.2}, "lowest_mixture_of_other_formulas": [{"formula": "ScCu", "space_group": "Pm-3m", "share_of_atoms": 0.5, "formation_energy_eV_per_atom": -0.27, "structure_is_from": "the Materials Project"}, {"formula": "HfFe2", "space_group": "Fd-3m", "share_of_atoms": 0.375, "formation_energy_eV_per_atom": -0.256, "structure_is_from": "the Materials Project"}, {"formula": "Hf", "share_of_atoms": 0.125}], "energy_above_that_mixture_meV_per_atom": 103}, "notes_on_the_results": {"notes": ["The formation energy is relative to hcp Sc (ferromagnetic in r²SCAN, unlike the real metal; the moments lower that metal by about 40 meV per Sc atom), hcp Hf, ferromagnetic bcc Fe and fcc Cu."]}, "run_times": {"relaxation_and_ground_state": ["The learned potential PET-OMat, first guess at the structure, which DFT may not use (4 atoms): 9 s on 4 vCPUs (AMD EPYC).", "r²SCAN single point, 15 runs: from 9 s (4 atoms, 648 k-points, light settings) to 63 s (8 atoms, 400 k-points, spin-polarised, light settings) on 4 vCPUs (AMD EPYC), summing to 7.8 min.", "r²SCAN single point, 3 runs (spin-polarised): from 30 s (8 atoms, 640 k-points) to 70 s (16 atoms, 900 k-points) on 16 vCPUs (AMD EPYC), summing to 2.2 min.", "r²SCAN relaxation, 2 runs (4 atoms, spin-polarised, 6 steps): 23 s (486 k-points) and 25 s (576 k-points) on 4 vCPUs (AMD EPYC).", "r²SCAN relaxation, 6 runs (spin-polarised): from 29 s (8 atoms, 256 k-points, 8 steps) to 2.0 min (16 atoms, 900 k-points, 4 steps) on 16 vCPUs (AMD EPYC), summing to 5.4 min.", "r²SCAN single point with band energies (4 atoms, 3,600 k-points, bands at 306 k-points, spin-polarised): 25 s on 16 vCPUs (AMD EPYC).", "r²SCAN single point with density of states (4 atoms, 2,250 k-points, spin-polarised): 54 s on 4 vCPUs (AMD EPYC).", "r²SCAN+SOC single point with density of states (4 atoms, 2,250 k-points): 34 s on 16 vCPUs (AMD EPYC).", "Together these used 2.9 vCPU-hours."]}}